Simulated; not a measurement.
{"formula": "Tl3GeTe3", "space_group": "P-1", "property": "electric field gradients and quadrupole couplings", "method": {"name": "r²SCAN+rVV10", "program": "dft", "known_error": "In our tests on 74 crystals, 83 quadrupole couplings of various elements lay typically 10% from the measured ones, and within 25% four times in five, though small ones can be far off."}, "notes": ["The gradients are for atoms at rest. Vzz is the tensor's principal value of largest size. A coupling is the size of eQVzz/h, for the isotope's tabulated quadrupole moment Q (Stone, IAEA, INDC(NDS)-0833, 2021). A site's number counts its element's sites in the structure's order.", "Spin–orbit coupling is left out, which can move the gradients at and beside Tl and Te. In our tests it moved some heavy elements' by next to nothing, and Bi's in Bi₂Se₃ by over half.", "The remaining notes are on the crystal's structure and ground state.", "Without spin–orbit coupling, a narrow gap in r²SCAN+rVV10 of a compound of Sb, Te, Hg or Tl can be too wide as well as too narrow.", "With spin–orbit coupling a gap in r²SCAN+rVV10 is usually too narrow, so it needn't be nearer the real one than the gap without."], "caution": "Some of these results are doubtful; see the notes after them.", "structure": {"cell": {"a": 9.477, "b": 9.712, "c": 10.528, "alpha": 89.39, "beta": 83.5, "gamma": 79.01}, "sites": [["Tl", "2i", 0.01, 0.3824, 0.3579], ["Tl", "2i", 0.141, 0.2232, 0.9129], ["Tl", "2i", 0.1843, 0.7155, 0.2374], ["Tl", "2i", 0.3082, 0.8501, 0.8418], ["Tl", "2i", 0.4029, 0.0408, 0.3564], ["Tl", "2i", 0.4023, 0.4343, 0.6547], ["Ge", "2i", 0.0778, 0.9818, 0.5859], ["Ge", "2i", 0.4076, 0.4272, 0.0151], ["Te", "2i", 0.0825, 0.0712, 0.2115], ["Te", "2i", 0.1853, 0.208, 0.594], ["Te", "2i", 0.1841, 0.5627, 0.9163], ["Te", "2i", 0.2858, 0.7701, 0.524], ["Te", "2i", 0.3671, 0.3818, 0.2573], ["Te", "2i", 0.5034, 0.1957, 0.8909]], "relaxed_in": "r²SCAN+rVV10", "starting_structure": "a calculated one from the Materials Project"}, "values": {"sites": {"Tl1": {"Vzz_1e21_V_per_m2": 4.06, "asymmetry": 0.95}, "Tl2": {"Vzz_1e21_V_per_m2": -6.5, "asymmetry": 0.48}, "Tl3": {"Vzz_1e21_V_per_m2": 2.63, "asymmetry": 0.98}, "Tl4": {"Vzz_1e21_V_per_m2": 7.45, "asymmetry": 0.74}, "Tl5": {"Vzz_1e21_V_per_m2": 9.18, "asymmetry": 0.51}, "Tl6": {"Vzz_1e21_V_per_m2": -7.23, "asymmetry": 0.38}, "Ge1": {"Vzz_1e21_V_per_m2": -4.57, "asymmetry": 0.22, "Vzz_axis": "towards a neighbouring Ge", "isotope": "73Ge", "quadrupole_coupling_size_MHz": 21.6, "highest_NQR_line_MHz": 3.59}, "Ge2": {"Vzz_1e21_V_per_m2": -4.47, "asymmetry": 0.13, "Vzz_axis": "towards a neighbouring Ge", "isotope": "73Ge", "quadrupole_coupling_size_MHz": 21.2, "highest_NQR_line_MHz": 3.53}, "Te1": {"Vzz_1e21_V_per_m2": 43.8, "asymmetry": 0.08}, "Te2": {"Vzz_1e21_V_per_m2": 42.2, "asymmetry": 0.29}, "Te3": {"Vzz_1e21_V_per_m2": 40.5, "asymmetry": 0.16}, "Te4": {"Vzz_1e21_V_per_m2": 43.3, "asymmetry": 0.17}, "Te5": {"Vzz_1e21_V_per_m2": 42.1, "asymmetry": 0.01}, "Te6": {"Vzz_1e21_V_per_m2": 43.1, "asymmetry": 0.24}}}, "ground_state": {"method": "r²SCAN+rVV10", "program": "dft", "energy_above_hull_meV_per_atom": 0, "magnetic_order": "none"}, "notes_on_the_results": {"notes": ["By Löwdin's projections, Ge1's p orbital along the axis of Vzz holds 0.88 electrons, and the two across it 0.81 each on average; Ge2's p orbital along the axis of Vzz holds 0.88 electrons, and the two across it 0.82 each on average. These counts move charge from anions to cations, so they compare only between sites with like neighbours, and to about 0.03 electron. In our tests an imbalance of under 0.2 electron followed the gradient poorly.", "We haven't compared a gradient at Tl1, Tl2, Tl3, Tl4, Tl5 and Tl6 with measurement, so the known error doesn't cover it.", "Where the asymmetry is near 1, Vzz's sign and axis say little.", "The remaining notes are on the crystal's structure and ground state.", "The ground state's band edges weren't searched for again with spin–orbit coupling, so its gap with that may be too wide."]}, "run_times": {"this_property": ["r²SCAN+rVV10 single point with electric field gradients (28 atoms, 48 k-points): 52 s on 16 vCPUs (AMD EPYC).", "r²SCAN+rVV10 single point (28 atoms, 48 k-points): 65 s on 16 vCPUs (AMD EPYC).", "Together these used 31 vCPU-minutes."]}}